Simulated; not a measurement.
{"step": "MoOCl3* → MoOCl2* + Cl*", "face": "Mo(321)", "about": "Part of a network of reactions for the thermal atomic layer deposition of Mo on itself. The slab was cut from the crystal at rev-vdW-DF2's lattice (a = 3.149 Å), and is 8.2 Å thick, with its lowest 45% of atoms held. It has narrow (110) terraces, between close-packed steps. In rev-vdW-DF2's tests of this slab with Cl, CO and an adatom, a finer k-mesh than the energies' moved an energy of adsorption by up to 0.02 eV (0.9%), a wider cell (where the site was the same) by 0.010 eV (0.5%), and more held layers by 0.007 eV (0.4%), where the percentages are of those energies' mean size.", "method": "Plane-wave PAW DFT in our DFT code. rev-vdW-DF2 made the structures and vibrations, from starts that learned potentials proposed, and r²SCAN+rVV10, optB88-vdW and RPBE are single points on those structures. optB88-vdW is close kin to rev-vdW-DF2, so their agreement shows little, and RPBE has no dispersion, so it binds large fragments too weakly. A star marks what is adsorbed. Each fragment is alone in its cell on a clean face, where a film that grows is crowded and rough. Energies are electronic, with no zero-point energy unless they say so. The slab is Mo66, with its lowest 30 atoms held, in a cell of 1.11 nm² by 22.5 Å, with a dipole correction. Its k-mesh is 2×2 shifted for structures and 3×3 for energies, which are extrapolated from a Gaussian smearing of 0.2 eV. Each energy had a search for lower electronic states. rev-vdW-DF2's also tested for a magnet, and the other methods have spin only where it found one. Wavenumbers are with the slab held still, so by the reduced mass the stretch of a bond to one of its atoms is too low, by up to about half where that atom is much the lighter. Reactants and products are each at their lowest found, and apart, from runs that aren't among those timed here. For a metal complex that any cycle doses, a whole silane, H2, O2, O3 and N2O, that is only among the forms in which it lands from the gas. Free molecules and solids were relaxed in rev-vdW-DF2 too, in cells and meshes of their own, and each method has one cutoff for them and the slab. Atoms count as bonded within 1.22 times the sum of their covalent radii plus 0.1 Å, and hollows of different stacking aren't told apart.", "search": "The learned potential PET-MAD began 18 scans and 40 guesses with the bonds half made, and refined the lowest, which it also tried at 24 other places. Another learned potential climbed from 32 copies of the lowest tops. DFT tried 3 of the lowest paths, and a lower one may exist. Moves between sites and conformers are taken to be faster than the step. One calculator jumped between all these structures, which is the likely cause of any warning on its trajectory's energy.", "known_errors": ["Against 15 barriers of small molecules on Ru, Rh, Ir and NiAl, derived from measurements (three are those of functionals that match molecular beams, one of them RPBE), the mean absolute error was 0.41 eV (46% of the mean size) in rev-vdW-DF2, 0.50 (55%) in r²SCAN+rVV10, 0.35 (39%) in optB88-vdW and 0.16 (18%) in RPBE. On average rev-vdW-DF2 put the 7 from the gas 0.56 eV (77%) too low, the 5 splittings on the surface 0.29 eV (31%) too low and the 3 recombinations 0.28 eV (22%) too high. In rev-vdW-DF2, 29 differences between them of over 0.2 eV (0.87 on average) were 58% off, and 86% had the right sign. So rev-vdW-DF2 missed our pass mark (0.2 eV and 25%, with differences under 50% off and 85% right in sign). RPBE met it. Trends between faces are barely tested. No measured case had a halogen, a precursor or a large ligand, or was on Mo or a silicide.", "In all 26 whole reactions that were checked against tabulated enthalpies (of metal halides, carbonyls and RuO₄), all four methods put the way from the gaseous precursor to the film too far uphill, by a mean 1.6 to 1.9 eV a molecule (47% to 57% of the mean size). Their spread doesn't show this error, and how it's shared among the steps is unknown.", "A random 162 steps were searched again on PET-MAD alone, about three times as hard and from another seed. In rev-vdW-DF2 its top was over 0.1 eV lower (about 14% of a typical barrier) in 24, and that much higher in 11. Only 10 of the lower ones were converged saddles that lead to the products, and those were at most 0.5 eV lower.", "As a test of the program alone, VASP made r²SCAN+rVV10 single points on the same structures for 1099 steps of smaller fragments without spin. Its barriers differed from our DFT code's by a mean 0.004 eV (0.6% of their mean size), and by at most 0.03."], "outcome": "On the lowest proposed path DFT found no saddle, and its start relaxed straight to the products. The top is no stationary point: DFT relaxed it with its reacting coordinates held where PET-MAD's path was highest, and with springs on any other bond within the adsorbate that was about to part. Its distances from the slab were held too, as a first relaxation slid away from that point or was otherwise unsound.", "top_above_the_reactants_eV": {"r²SCAN+rVV10": 0.02, "optB88-vdW": 0.06, "RPBE": 0.12}, "top_above_the_free_molecule_eV": {"r²SCAN+rVV10": -6.95, "optB88-vdW": -6.3, "RPBE": -4.24, "signs": "agree"}, "reaction_energy_eV": {"rev-vdW-DF2": -0.79, "r²SCAN+rVV10": -0.81, "optB88-vdW": -0.77, "RPBE": -0.92, "range": "0.15 eV, 18% of their mean size (0.04 eV without RPBE)", "signs": "agree"}, "rates": {"about": "By transition-state theory, at kT/h over the highest in free energy of the top and the two sides, with no tunnelling, diffusion or count of equivalent paths. Where two fragments meet, a constant is per site, and is to be multiplied by both coverages. The adsorbate's atoms vibrate harmonically on a rigid slab, with imaginary modes and those under 50 cm⁻¹ raised to that, which understates the entropy of what is loosely bound.", "°C": [200, 300, 400], "forward": {"rev-vdW-DF2_zero_point_change_to_the_top_eV": -0.01, "rev-vdW-DF2_prefactor_over_the_top_at_300_°C_per_s": "4.6e+12", "log10_rate_constant_per_s": {"rev-vdW-DF2": [12.3, 12.4, 12.5], "r²SCAN+rVV10": [12.6, 12.6, 12.6], "optB88-vdW": [12.1, 12.2, 12.3], "RPBE": [11.5, 11.7, 11.9], "range": [1.1, 0.9, 0.7], "range_without_RPBE": [0.5, 0.4, 0.3]}}, "backward": {"rev-vdW-DF2_zero_point_change_to_the_top_eV": -0.01, "rev-vdW-DF2_prefactor_over_the_top_at_300_°C_per_s": "4.8e+12", "log10_rate_constant_per_s": {"rev-vdW-DF2": [3.9, 5.4, 6.5], "r²SCAN+rVV10": [3.9, 5.5, 6.6], "optB88-vdW": [4.0, 5.5, 6.6], "RPBE": [1.7, 3.6, 5.0], "range": [2.3, 1.9, 1.6], "range_without_RPBE": [0.1, 0.1, 0.1]}}, "from_the_gas": {"about": "Of an ideal gas that is trapped at every collision, and then either leaves or takes this step, on 15 sites a nm².", "collisions_per_site_and_s_at_10_Pa": [5500.0, 5000.0, 4600.0], "log10_chance_per_collision": {"rev-vdW-DF2": [0.0, 0.0, 0.0], "r²SCAN+rVV10": [0.0, 0.0, 0.0], "optB88-vdW": [0.0, 0.0, 0.0], "RPBE": [0.0, 0.0, 0.0], "range": [0.0, 0.0, 0.0], "range_without_RPBE": [0.0, 0.0, 0.0]}}}, "in_rev-vdW-DF2": {"apart": {"MoOCl3*": "Mo to 5 Mo; Cl to 3 Mo; Cl to 2 Mo; Cl to 1 Mo; O to 2 Mo", "MoOCl2*": "Mo to 6 Mo; Cl to 2 Mo; Cl to 1 Mo; O to 3 Mo", "Cl*": "Cl to 2 Mo"}, "along_the_path": {"top": {"eV_against_the_top_on_the_structures_mesh": 0.0, "parting_Mo1–Cl4_Å": 2.87, "bonded": "Mo to 5 Mo; Cl to 2 Mo (×3); O to 3 Mo"}, "after": {"eV_against_the_top_on_the_structures_mesh": -0.53, "parting_Mo1–Cl4_Å": 4.13, "bonded": "Mo to 6 Mo; Cl to 2 Mo; Cl to 1 Mo; Cl to 3 Mo; O to 3 Mo"}}, "at_the_top": {"bonds_to_the_slab_Å": {"Mo1–Mo(s)": [2.42, 2.58, 2.62, 3.09, 3.31], "Cl2–Mo(s)": [2.48, 2.54], "Cl3–Mo(s)": [2.46, 2.96], "Cl4–Mo(s)": [2.54, 2.65], "O5–Mo(s)": [2.09, 2.09, 2.21]}, "own_bonds_Å": {"Mo1–Cl2": 2.85, "Mo1–Cl3": 2.51, "Mo1–Cl4": 2.87, "Mo1–O5": 2.06}, "bader_charge_e": -2.2, "bader_charges_e": {"Mo1": 0.73, "Cl2": -0.58, "Cl3": -0.6, "Cl4": -0.62, "O5": -1.12}, "work_function_eV": {"clean": 4.45, "with_it": 4.64}, "d_band_centre_of_the_bonded_atoms_when_clean_eV": -0.19, "largest_move_of_a_slab_atom_Å": 0.13, "wavenumbers_cm-1": "26 54 73 87 117 130 151 190 217 218 245 261 271 430 501", "structure_Å": "Mo1 0.00 0.00 0.77; Cl2 -2.54 0.00 2.07; Cl3 0.10 -2.10 2.14; Cl4 2.62 0.68 1.72; O5 -0.70 1.88 0.33; Mo(s) -1.94 1.15 -1.35; Mo(s) 0.08 -0.74 -1.54; Mo(s) 1.08 1.82 -0.77; Mo(s) 2.99 -0.16 -0.64; Mo(s) -1.98 -1.52 0.12; Mo(s) -3.99 0.37 0.10; Mo(s) 0.12 -3.40 0.05; Mo(s) 3.94 2.23 0.03; Mo(s) -0.94 3.71 -0.66"}}, "doubts": ["Some of these results are doubtful; see the notes after them."], "notes_on_the_results": {"doubts": ["On PET-MAD the molecule broke as it landed in 84 of 112 tries, so it probably also has a faster way to split than this one."]}, "run_times": ["a search for a fragment's poses with the learned potential PET-MAD (71 atoms): 1,003 s on 16 vCPUs (AMD EPYC).", "a search for a step's saddles with the learned potential PET-MAD (71 atoms): 683 s on 16 vCPUs (AMD EPYC).", "rev-vdW-DF2 search for a saddle and its ends in our DFT code, with the learned potential PET-MAD choosing the steps, 3 runs (71 atoms): 457 to 5,420 s each on 16 vCPUs (AMD EPYC, Intel Xeon).", "rev-vdW-DF2 relaxation of a slab in our DFT code (66 atoms): 29 s on 16 vCPUs (AMD EPYC).", "rev-vdW-DF2 single point on a slab in our DFT code, with a search for lower electronic states, 3 runs (66 to 71 atoms): 15 to 736 s each on 16 vCPUs (AMD EPYC, Intel Xeon).", "r²SCAN+rVV10 single point on a slab in our DFT code, with a search for lower electronic states, 2 runs (66 to 71 atoms): 109 to 318 s each on 16 vCPUs (AMD EPYC, Intel Xeon).", "optB88-vdW single point on a slab in our DFT code, with a search for lower electronic states, 2 runs (66 to 71 atoms): 31 to 32 s each on 16 vCPUs (AMD EPYC).", "RPBE single point on a slab in our DFT code, with a search for lower electronic states, 2 runs (66 to 71 atoms): 29 to 45 s each on 16 vCPUs (AMD EPYC).", "searches for saddles and their ends with a learned potential, and not DFT (71 atoms): 24 s on one shared H100.", "rev-vdW-DF2 relaxation of a held top in our DFT code, with the learned potential PET-MAD choosing the steps (71 atoms): 162 s on 16 vCPUs (Intel Xeon).", "rev-vdW-DF2 force constants of an adsorbate by finite differences in our DFT code (71 atoms): 685 s on 16 vCPUs (Intel Xeon)."]}